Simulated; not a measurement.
{"formula": "ScAu8Al2", "space_group": "C2/m", "property": "relaxed structure and formation energy", "method": {"name": "r²SCAN", "program": "our DFT code", "known_error": "On alloys and other crystals with few anions or none in our tests, it missed measured formation enthalpies by 0.05 eV per atom and volumes by 1.5% on average. Its competing phases and elements may have used any of our builds. Put on one zero, their energies agreed within 0.13 meV per atom in nine of ten, but about one magnetic run in fifty ended in another state."}, "notes": ["The values with spin–orbit coupling rest on a further run, with no atom moved. All the others leave it out. In our tests on six compounds, our DFT code and VASP differed by 0.01 eV per atom on average in the coupling's effect on the formation energy.", "The hull is built from a list of measured and predicted phases of these elements, in the same method. Most of those were relaxed by a learned potential and then loosely by DFT, which in a few left the potential's cell as it was.", "In our tests the cohesive energies of 22 transition metals missed by 0.4 eV per atom on average, and a compound carries its elements' errors in proportion.", "The states at the Fermi level are averaged over about 0.1 eV.", "A label such as Au1 counts that element's sites, in the structure's order.", "The formation energy is relative to hcp Sc (ferromagnetic in r²SCAN, unlike the real metal; the moments lower that metal by about 40 meV per Sc atom), fcc Au and fcc Al.", "Our list of phases has no other structure of this formula, so none was compared."], "values": {"formation_energy_eV_per_atom": -0.39, "energy_above_hull_meV_per_atom": 52, "cohesive_energy_eV_per_atom": 3.9, "band_gap_eV": 0.0, "states_at_fermi_level_per_eV_per_atom": 0.26, "unenhanced_sommerfeld_coefficient_mJ_per_K2_per_mol_of_atoms": 0.61, "density_g_per_cm3": 14.79, "volume_Å3_per_atom": 17.1, "magnetic_order": "none", "formation_energy_with_spin_orbit_eV_per_atom": -0.409, "band_gap_with_spin_orbit_eV": 0.0, "states_at_fermi_level_with_spin_orbit_per_eV_per_atom": 0.25, "dimensions_of_bonding": 3, "is_polar": false, "nearest_neighbours_Å": {"Au–Al": 2.67, "Sc–Au": 2.81}, "neighbours": {"Sc": "12 Au at 2.81 to 3.01 Å [cuboctahedron]", "Au1": "3 Al (2 at 2.67 and 1 at 2.78 Å), 8 Au at 2.82 to 3.42 Å and 1 Sc at 3.01 Å", "Au2": "3 Al (1 at 2.71 and 2 at 2.87 Å), 1 Sc at 2.81 Å and 8 Au at 2.85 to 2.94 Å [cuboctahedron]", "Au3": "3 Al (2 at 2.78 and 1 at 2.86 Å), 7 Au at 2.82 to 3.06 Å and 2 Sc at 2.96 Å [cuboctahedron]", "Au4": "1 Al at 2.77 Å, 9 Au at 2.87 to 3.06 Å and 2 Sc at 2.92 Å [cuboctahedron]", "Al": "10 Au at 2.67 to 2.87 Å and 2 Al at 3.23 Å [cuboctahedron]"}, "shortest_distances_of_other_pairs_Å": {"Sc–Al": 3.98}, "lowest_mixture_of_other_formulas": [{"formula": "ScAu4", "space_group": "I4/m", "share_of_atoms": 0.455, "formation_energy_eV_per_atom": -0.582, "structure_is_from": "the Materials Project"}, {"formula": "Au7Al4", "space_group": "P2_1/m", "share_of_atoms": 0.364, "formation_energy_eV_per_atom": -0.349, "structure_is_from": "our own calculations"}, {"formula": "Au8Al3", "space_group": "R-3c", "share_of_atoms": 0.182, "formation_energy_eV_per_atom": -0.274, "structure_is_from": "the Materials Project"}], "energy_above_that_mixture_meV_per_atom": 52}, "structure": {"cell": {"a": 14.519, "b": 4.118, "c": 6.608, "beta": 107.84}, "sites": [["Sc", "2a", 0, 0, 0], ["Au", "4i", 0.112, 0, 0.4663], ["Au", "4i", 0.1792, 0, 0.92], ["Au", "4i", 0.355, 0, 0.7938], ["Au", "4i", 0.4578, 0, 0.2726], ["Al", "4i", 0.2784, 0, 0.3406]], "relaxed_in": "r²SCAN", "before_relaxation": {"source": "a calculated one from the Alexandria database", "space_group": "C2/m", "cell": {"a": 14.902, "b": 3.993, "c": 6.822, "beta": 106.77}, "sites": [["Sc", "2a", 0, 0, 0], ["Au", "4i", 0.1166, 0, 0.4617], ["Au", "4i", 0.1778, 0, 0.9049], ["Au", "4i", 0.3584, 0, 0.8131], ["Au", "4i", 0.4622, 0, 0.2805], ["Al", "4i", 0.2771, 0, 0.3332]]}}, "notes_on_the_results": {"notes": ["DFT reaches this structure both by itself and after a learned potential has taken the relaxation's first steps. No distortion of lower symmetry was looked for, except any that an order of spins or orbitals brings, so the crystal may be unstable against one.", "No lower state came from starting with parallel spins."]}, "run_times": {"relaxation_and_ground_state": ["The learned potential PET-MAD, first guess at the structure, which DFT may not use (11 atoms): 16 s on 4 vCPUs (AMD EPYC).", "Our DFT code, r²SCAN single point, 4 runs (11 atoms): from 8 s (200 k-points, light settings) to 17 s (60 k-points, spin-polarised) on 4 vCPUs (AMD EPYC), summing to 58 s.", "Our DFT code, r²SCAN single point, 6 runs (11 atoms): from 8 s (200 k-points, spin-polarised, light settings) to 14 s (512 k-points) on 16 vCPUs (AMD EPYC), summing to 66 s.", "Our DFT code, r²SCAN relaxation, 5 runs (11 atoms): from 10 s (80 k-points, 6 steps) to 31 s (512 k-points, 6 steps) on 16 vCPUs (AMD EPYC), summing to 1.9 min.", "Our DFT code, r²SCAN single point with band energies (11 atoms, 240 k-points, bands at 366 k-points): 13 s on 16 vCPUs (AMD EPYC).", "Our DFT code, r²SCAN single point with density of states (11 atoms, 135 k-points, 1,080-point k-mesh for the density of states): 12 s on 16 vCPUs (AMD EPYC).", "Our DFT code, r²SCAN+SOC single point with density of states (11 atoms, 135 k-points, 1,080-point k-mesh for the density of states): 59 s on 16 vCPUs (AMD EPYC).", "Together these used 75 vCPU-minutes."]}}